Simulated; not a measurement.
{"formula": "Ca4Al6O12S", "space_group": "I-43m", "property": "band gap", "method": {"name": "HSE06, without phonons or spin–orbit coupling, but for the values that name the coupling", "program": "dft"}, "structure": {"cell": {"a": 9.022}, "sites": [["Ca", "8c", 0.1777, 0.1777, 0.1777], ["Al", "12d", 0.25, 0.5, 0], ["O", "24g", 0.146, 0.146, 0.4252], ["S", "2a", 0, 0, 0]], "relaxed_in": "r²SCAN", "starting_structure": "a calculated one from the Materials Project"}, "values": {"band_gap_eV": 4.96, "gap_type": "direct", "valence_top_at": "Γ", "conduction_bottom_at": "Γ", "least_direct_gap_eV": 4.96, "band_gap_with_spin_orbit_eV": 4.94}, "ground_state": {"method": "r²SCAN", "program": "dft", "energy_above_hull_meV_per_atom": 11, "band_gap_eV": 4.25, "magnetic_order": "none"}, "notes_on_the_results": {"notes": ["The gap with spin–orbit coupling is HSE06's, less the 0.02 eV that the coupling takes from the gap in r²SCAN on this structure."], "on_the_method": {"known_error": "In our tests on crystals other than halides to which it gave 4 to 6 eV, HSE06 missed 14 measured band gaps by 0.4 eV on average, nearly always too narrow, and 28 edges of absorption by as much, either way."}}, "run_times": {"this_property": ["HSE06 single point (23 atoms, 3×3×3 k-mesh): 15 s on 16 vCPUs (AMD EPYC).", "r²SCAN+SOC single point with band energies (23 atoms, 3×3×3 k-mesh, with a search for the band edges): 2.4 min on 16 vCPUs (Intel Xeon).", "Together these used 42 vCPU-minutes.", "Of these, the runs added for a study of the band edges with spin–orbit coupling used 38 vCPU-minutes."]}}